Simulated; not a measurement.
{"formula": "Mg2Ag5Ga4", "space_group": "P-1", "property": "orbital make-up of the electronic states", "method": {"name": "r²SCAN, with Löwdin's projections of the states", "program": "our DFT code", "known_error": "In our tests on 61 crystals, our DFT code and VASP agreed within 0.05 eV on a centre and 1 point on a share nine times in ten, but another choice of orbitals often changes a share by 10 to 60% of itself, and typically moves a centre by 0.1 eV, or by 0.3 for an early metal's d and 0.7 for a metal's p."}, "notes": ["Our DFT code projects the states on free atoms' orbitals, made orthogonal by Löwdin's method, and our own script averages over energy, so counts and shares are approximate.", "A shell's centre is the mean energy of the middle 80% of its filled states, over all its element's atoms, and its marks are the means around their 10% and 90% points. Its count includes its share of the bonds, so a formally empty shell has one too.", "Energies are from the Fermi level, and states are counted down to −12 eV, or −17 for Ga 4s and Ga 4p. A shell may have gaps between its marks, so its centre is a mean and needn't be a level. Weight in a distant band can pull a mark far out, and the centre too.", "Densities of states are of both spins, and are converged to about 5%, except beside narrow peaks and in dips. Those at the Fermi level are averaged over about 0.1 eV, so beside a steep edge they take in its tail.", "The rest of the states lies in shells that aren't named, such as most elements' outer s, or in no orbital, as between the atoms. Most metals' empty p shells aren't projected on, so their neighbours' counts and shares take in part of that weight."], "values": {"filled_shells": {"Ag 4d": {"electrons_per_atom": 9.8, "centre_eV": -5.35, "lower_mark_eV": -6.4, "upper_mark_eV": -4.2}, "Ga 4s": {"electrons_per_atom": 1.3, "centre_eV": -6.63, "lower_mark_eV": -9.9, "upper_mark_eV": -1.6}, "Ga 4p": {"electrons_per_atom": 2.7, "centre_eV": -3.56, "lower_mark_eV": -7.6, "upper_mark_eV": -0.7}}, "states_at_the_fermi_level_per_eV_per_atom": 0.25, "mean_states_per_eV_per_atom_in_ranges_from_the_fermi_level": {"−1.5 to 0 eV": 0.28, "−0.3 to 0 eV": 0.26, "0 to 0.3 eV": 0.22, "0 to 1.5 eV": 0.28}, "shares_at_the_fermi_level_percent": {"Ga 4p": 52, "Ga 4s": 11, "Ag 4d": 8, "the rest": 29}, "states_at_the_fermi_level_per_eV_per_atom_of_its_element": {"Ag 4d": 0.044, "Ga 4s": 0.076, "Ga 4p": 0.36}}, "structure": {"cell": {"a": 5.201, "b": 6.355, "c": 6.693, "alpha": 87.89, "beta": 71.1, "gamma": 69.63}, "sites": [["Mg", "2i", 0.4683, 0.8087, 0.2068], ["Ag", "1a", 0, 0, 0], ["Ag", "2i", 0.1733, 0.0878, 0.5823], ["Ag", "2i", 0.1891, 0.5904, 0.6066], ["Ga", "2i", 0.1514, 0.5792, 0.0728], ["Ga", "2i", 0.4578, 0.2707, 0.255]], "relaxed_in": "r²SCAN", "starting_structure": "a calculated one from the Alexandria database"}, "ground_state": {"method": "r²SCAN", "program": "our DFT code", "energy_above_hull_meV_per_atom": 40, "magnetic_order": "none"}, "notes_on_the_results": {"notes": ["Within 1.5 eV of the Fermi level the density of states, per eV and atom and averaged over about 0.1 eV, is highest (0.37) at the upper end of that range. Within 1.5 eV of the Fermi level it is lowest (0.22) at +0.20 eV."]}, "run_times": {"this_property": ["Our DFT code, r²SCAN single point with density of states (11 atoms, 288 k-points, 1,694-point k-mesh for the density of states): 58 s on 16 vCPUs (AMD EPYC)."]}}